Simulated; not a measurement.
{"formula": "Ca4Mn3RuSi4", "space_group": "P-4m2", "property": "Mössbauer parameters", "of": {"nucleus": "99Ru"}, "method": {"name": "r²SCAN", "program": "dft", "known_error": "In our tests its isomer shifts missed 11 measured ones by 0.06 mm/s on average, of a range of 1.9."}, "notes": ["The parameters are for atoms at rest. Velocities are for the γ ray of 89.4 keV. The coupling is eQVzz, for the excited level's tabulated quadrupole moment Q of +231 mb (Stone, IAEA, INDC(NDS)-0833, 2021).", "The hyperfine field rests on the calculated magnetic order, leaves out its orbital and dipolar parts, which can be as large, and isn't given as a value. In our tests on two oxides, with parallel spins, it was 0.9 and 2.9 times the measured one.", "The isomer shift is against Ru metal, from the density at the nucleus by a straight line that is fitted to the measured shifts of 11 sites. Four of those are complex ions, which we calculated in salts of our own choice. We haven't compared this nucleus's calculated couplings with measured ones.", "The gradients are those of the magnetic state, whose order, uneven filling of the orbitals or slight distortion can give a site a gradient or an asymmetry that the structure's symmetry forbids.", "The remaining notes are on the crystal's structure and ground state.", "r²SCAN can give a metal moments that are too large, or that the real one lacks, and can choose the wrong order."], "caution": "The crystal's structure or ground state is in some doubt; see the notes after the results.", "structure": {"cell": {"a": 4.151, "c": 14.062}, "sites": [["Ca", "2g", 0, 0.5, 0.1693], ["Ca", "2g", 0, 0.5, 0.6619], ["Mn", "1a", 0, 0, 0], ["Mn", "1b", 0.5, 0.5, 0], ["Mn", "1c", 0.5, 0.5, 0.5], ["Ru", "1d", 0, 0, 0.5], ["Si", "2g", 0, 0.5, 0.4068], ["Si", "2g", 0, 0.5, 0.8941]], "relaxed_in": "r²SCAN", "starting_structure": "a calculated one, made by putting other elements into a structure from the Materials Project or the Crystallography Open Database and relaxing it with the learned potential PET-OMat"}, "values": {"sites": {"Ru": {"isomer_shift_mm_per_s": -0.28, "quadrupole_coupling_mm_per_s": 0.16, "Vzz_1e21_V_per_m2": 2.03, "asymmetry": 0, "Vzz_axis": "along c", "contact_hyperfine_field_T": null}}}, "ground_state": {"method": "r²SCAN", "program": "dft", "energy_above_hull_meV_per_atom": 34, "magnetic_order": "ferrimagnetic", "kind_of_order_is_decided_in_this_method": false}, "notes_on_the_results": {"notes": ["At Ru the calculation gives a contact hyperfine field of −13.4 T, counted as positive along the crystal's net spin moment.", "By Löwdin's projections, Ru's d orbitals hold 7.55 electrons, and dxy + dx²−y² − (dxz + dyz)/2 − dz² is −0.20, with z along the axis of Vzz. These counts move charge from anions to cations, so they compare only between sites with like neighbours, and to about 0.03 electron. A positive imbalance makes Vzz more positive, but uneven p orbitals, which aren't counted, often outweigh it.", "The remaining notes are on the crystal's structure and ground state.", "The magnetic order is undecided, since the lowest states are too close to rank with confidence."]}, "run_times": {"this_property": ["r²SCAN single point with electric field gradients, 2 runs (12 atoms, spin-polarised): 45 s (392 k-points) and 53 s (726 k-points) on 16 vCPUs (AMD EPYC).", "r²SCAN single point (12 atoms, 392 k-points, spin-polarised): 48 s on 16 vCPUs (AMD EPYC).", "Together these used 39 vCPU-minutes."]}}